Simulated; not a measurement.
{"what": "Modifying a surface, as before an etch: added Br, on bare Al(100)", "coverage": "24 Br atoms in the cell, which is 18.9 per nm², or 3/2 for each (1×1) cell of the unreconstructed face", "series": "The coverage changes, through 1, 4, 8, 12, 16 and 24 in the cell.", "method": "Plane-wave PAW DFT in our DFT code, with a smooth cutoff centred on 570 eV, a Γ-centred 3×3 mesh, a dipole correction, and Gaussian smearing of 0.2 eV, extrapolated to zero. Slabs and gases were relaxed in r²SCAN+rVV10. RPBE and rev-vdW-DF2 are single points on the r²SCAN+rVV10 structures and lattice, and of those only rev-vdW-DF2 has dispersion. The cell keeps the untreated lattice, so a modified layer can be strained. Energies have no zero-point, thermal or spin–orbit terms, and none is a barrier. Each slab's energy had a search for lower electronic states, spin-polarised ones included. Each gas is the lowest of a few shapes, in each functional's own lowest spin, which needn't be the measured ground state.", "starting_surface": "Al₈₀, over 127.3 Å². The slab was cut from the bulk crystal, with 5 atomic layers. The lowest 2 are held at the bulk's places.", "search": "Basin hopping with short anneals, on the learned potentials PET-MAD-XS and PET-MAD-S (1.6), which have no spin, tried 27,036 structures, with the added atoms on the surface, in its bonds and beneath it. From the lowest, 200 more were tried on another learned potential. In at least one round the lowest there didn't count, as part of its layer had come off or stood too high. The lowest structures at a lower coverage (repeated at other sites) and with other added elements were also tried here, first on a learned potential. The surface's own atoms could move, but none was added or lost. A structure didn't count if a molecule had come off, if two like added atoms had bonded, if one lay among the held atoms, or if it stood over 6 Å above the starting top. As that limit had refused lower structures here, a last search of 9,051 more, and then on the other potential, allowed 9 Å. DFT calculated 10 of them and relaxed 7, with PET-MAD-S choosing the optimiser's steps. DFT ranked them without spin, apart from the few that had a search for lower states. The lowest in this cell needn't be the real surface's form, nor one that it can reach.", "known_errors": "This kind's check against measurements passed for structures, and missed for energies and levels. In r²SCAN+rVV10, 25 bond lengths of adatoms on metals, Si and Ge were off by a mean 1.3% (0.03 Å), and the commonest site was right in all 30 layers, though for I on Ni(100) the lowest structure was a rebuilt one, and not the measured overlayer. It overbound H, O, Cl and I on metals by a mean 12% of the bond to the free atom (0.41 eV in 14 cases, against a mark of 8%), and by 28% in the four with a halogen. On those 14, rev-vdW-DF2 erred by 12% and RPBE by 5%. They take the lowest calculated coverage, which can be below the measured one. In r²SCAN+rVV10, eight changes of a work function, ionisation energy or electron affinity were off by a mean 38% (0.51 eV, against a mark of 25%), and 11 of 12 measured signs were right. The largest error was 87% (2.6 eV), for O on diamond, where the search found a rebuilt layer that the real surface needn't have. Against nine measured enthalpies of reactions among main-group gases, the bare electronic energies were off by a mean 2% (0.16 eV) in r²SCAN+rVV10, 8% in RPBE, 5% in rev-vdW-DF2 and 2% in HSE06. Against four of tungsten's fluorides, which also lack spin–orbit coupling, r²SCAN+rVV10 overbound by a mean 7% (0.9 eV). Removal energies haven't been checked against measurements, and aren't etch rates. They can jump by several eV between coverages, with how well the hole heals. Of about 1,600 whose remaining atoms another calculation also reached, a fifth were over 10% lower with the rest in its lowest known form. RPBE's removal energies can be far below the others'. In one test each on Si, TiN and HfO₂, relaxing the slabs in RPBE at its own volume raised them by 1, 5 and 19% (up to 0.65 eV), which closed under a fifth of that difference. A second search, twice as hard and from another seed, ended over 0.05 eV a cell above or below the first in 3 of 78 plain overlayers, and in 33 of 76 rebuilt layers. Those 33 differed by a median 3% of the mean reaction energy (0.04 eV), and four by over 10%. On the same structures and one k-point, VASP differed from our DFT code by a mean 0.7% in both 173 reaction energies (0.01 eV) and 100 removal energies (0.03 eV). Lower structures can still have been missed. A rebuilt layer's shift of levels depends on the structure that its search ended in, which all the methods share. In 76 such layers a second search moved it by a mean 22% (0.24 eV) in r²SCAN+rVV10, and by up to 2 eV, with a change of sign. It moved 78 plain overlayers' shifts by a mean 4%, and seven of those by 0.05 to 0.5 eV.", "doubts": ["Some of these results are doubtful; see the notes after them."], "lowest_structure_in_r²SCAN+rVV10": "Back bonds broken in the cell: 50. Added atoms that lie beneath a neighbour: 11. Atoms other than H, N, O, S and halogens that lie over 1.2 Å from the starting places that they best match: 9 Al (up to 7.5 Å; 6 lifted by over 1.5 Å, and at most 7.4). With so many moved, another matching of the atoms could give far fewer broken and new bonds. New bonds among the surface's own atoms: 4 Al–Al.", "reaction_energies_eV (negative is downhill)": [{"reaction": "1/2 Br₂(g) → Br(surface)", "mean_from_the_starting_surface": {"r²SCAN+rVV10": -1.92, "RPBE": -1.45, "rev-vdW-DF2": -1.77}, "methods_on_its_sign": "they agree", "mean_from_16_to_24_in_the_cell": {"r²SCAN+rVV10": -1.88, "RPBE": -1.54, "rev-vdW-DF2": -1.75}}, {"reaction": "Br(g) → Br(surface)", "mean_from_the_starting_surface": {"r²SCAN+rVV10": -3.09, "RPBE": -2.56, "rev-vdW-DF2": -3.01}, "methods_on_its_sign": "they agree"}, {"reaction": "HBr(g) → Br(surface) + 1/2 H₂(g)", "mean_from_the_starting_surface": {"r²SCAN+rVV10": -1.4, "RPBE": -0.97, "rev-vdW-DF2": -1.33}, "methods_on_its_sign": "they agree"}], "taking_off_an_atom": {"about": "The energy to take one atom of the surface into the gas, alone or with ligands from within 5 Å. PET-MAD-S ranked up to 12 unlike atoms that have enough within that reach, mostly with only their own and the nearest others, and DFT relaxed what the easiest of those left behind. That had no further search, so each value is an upper bound on its reaction's energy in this cell. A lone atom was taken from a modified site. Bonds and moves are net changes, since a like atom can drop into the hole. Only these products were tried.", "from_this_surface": [{"leaves_as": "AlBr₃(g)", "its_unpaired_electrons_in_r²SCAN+rVV10": 0, "energy_eV": {"RPBE": -0.15, "rev-vdW-DF2": 0.91}, "methods_on_the_sign": "they disagree, though the two with dispersion agree", "bonds_cut": {"Al–Br": 1}, "its_ligands": "It had 3 of its 3 ligands already.", "atoms_tried": 5, "largest_move_of_the_rest_Å": 0.73, "doubts": ["Some of these results are doubtful; see the notes after them."], "notes_on_the_results": {"doubts": ["In r²SCAN+rVV10 the program warned of: density in vacuum.", "In RPBE the program warned of: density in vacuum.", "In rev-vdW-DF2 the program warned of: density in vacuum."]}}, {"leaves_as": "AlBr(g)", "its_unpaired_electrons_in_r²SCAN+rVV10": 0, "energy_eV": {"RPBE": 0.36, "rev-vdW-DF2": 1.64}, "methods_on_the_sign": "they agree", "bonds_cut": {"Al–Br": 3}, "net_bonds_gained_by_the_rest": {"Al–Br": 2, "Al–Al": -2}, "its_ligands": "It had 1 of its 1 ligand already.", "atoms_tried": 5, "largest_move_of_the_rest_Å": 3.39, "doubts": ["Some of these results are doubtful; see the notes after them."], "notes_on_the_results": {"doubts": ["In r²SCAN+rVV10 the program warned of: density in vacuum.", "In RPBE the program warned of: density in vacuum.", "In rev-vdW-DF2 the program warned of: density in vacuum."]}}], "from_the_starting_surface": [{"leaves_as": "Al(g)", "its_unpaired_electrons_in_r²SCAN+rVV10": 1, "energy_eV": {"r²SCAN+rVV10": 4.15, "RPBE": 3.53, "rev-vdW-DF2": 3.69}, "methods_on_the_sign": "they agree", "bonds_cut": {"Al–Al": 8}, "atoms_tried": 1, "largest_move_of_the_rest_Å": 0.09}]}, "the_modified_layer": {"about": "All in r²SCAN+rVV10, as means over each group. For the surface's own atoms, two numbers are the values before and after the modification. Bonds are judged by distance. A back bond joins two of the starting surface's atoms, other than H and terminal groups, and counts as broken once it's 25% longer or another atom has gone into it. ICOHP (more negative for a stronger covalent bond, and not a bond energy) and the bond order ICOBI come from our DFT code's own, still provisional projection, and compare only between bonds of the same elements. Bader's charges are left out where their basins are in doubt. Löwdin's depend on the projection, and show only trends.", "added_atoms": [{"atoms": "8 Br, bonded to 1 Al", "height_over_those_Å": 1.22, "Bader_charge_e": -0.78, "Löwdin_charge_e": -0.22, "Br–Al": {"length_Å": 2.25, "range_Å": [2.22, 2.31], "ICOHP_eV": -6.66, "ICOBI": 0.95}}, {"atoms": "6 Br, bonded to 2 Al, with at least one of those over 0.6 Å above it", "height_over_those_Å": 0.0, "Bader_charge_e": -0.82, "Löwdin_charge_e": -0.07, "Br–Al": {"length_Å": 2.478, "range_Å": [2.36, 2.63], "ICOHP_eV": -4.19, "ICOBI": 0.57}}, {"atoms": "5 Br, bonded to 2 Al", "height_over_those_Å": 1.52, "Bader_charge_e": -0.82, "Löwdin_charge_e": -0.04, "Br–Al": {"length_Å": 2.469, "range_Å": [2.34, 2.58], "ICOHP_eV": -4.29, "ICOBI": 0.59}}, {"atoms": "5 Br, bonded to 1 Al, with at least one of those over 0.6 Å above it", "height_over_those_Å": -1.44, "Bader_charge_e": -0.79, "Löwdin_charge_e": -0.23, "Br–Al": {"length_Å": 2.283, "range_Å": [2.24, 2.33], "ICOHP_eV": -6.18, "ICOBI": 0.85}}], "lowest_and_highest_added_atom_over_the_starting_top_Å": [1.35, 8.78], "mean_distance_to_the_nearest_like_added_atom_Å": {"Br": 3.59}, "the_surface's_atoms": [{"atoms": "6 Al, bonded to 1 Br of the added atoms", "rise_Å": 0.12, "Bader_charge_e": [0.0, null], "change_of_Löwdin_charge_e": 0.14, "back_bonds_an_atom": {"before": 8.0, "kept": 5.7, "broken": 2.3, "new": {"Al": 1.0}}, "kept_back_bonds": {"to": "Al", "length_Å": [2.843, 2.866], "ICOHP_eV": [-1.97, -2.07], "ICOBI": [0.308, 0.329]}}, {"atoms": "2 Al, bonded to 2 Br of the added atoms", "rise_Å": -0.12, "Bader_charge_e": [0.0, 0.72], "change_of_Löwdin_charge_e": 0.22, "back_bonds_an_atom": {"before": 8.0, "kept": 5.5, "broken": 2.5}, "kept_back_bonds": {"to": "Al", "length_Å": [2.848, 2.851], "ICOHP_eV": [-1.83, -2.08], "ICOBI": [0.288, 0.332]}}, {"atoms": "5 lifted Al, bonded to 4 Br of the added atoms", "rise_Å": 6.21, "Bader_charge_e": [0.0, 2.37], "change_of_Löwdin_charge_e": 0.66, "back_bonds_an_atom": {"before": 8.0, "kept": 0.0, "broken": 8.0}}, {"atoms": "1 lifted Al, bonded to 5 Br of the added atoms", "rise_Å": 2.88, "Bader_charge_e": [0.0, 2.37], "change_of_Löwdin_charge_e": 0.61, "back_bonds_an_atom": {"before": 8.0, "kept": 0.0, "broken": 8.0}}], "broken_back_bonds_in_the_cell": 50}, "levels_eV": {"work_function_before_and_after": {"r²SCAN+rVV10": [4.42, 5.68], "RPBE": [4.24, 5.51], "rev-vdW-DF2": [4.44, 5.72]}, "its_change": {"RPBE": 1.27, "rev-vdW-DF2": 1.28}}, "other_structures": {"others_that_r²SCAN+rVV10_relaxed_to_within_0.01_to_0.2_eV_a_cell": 1, "some_with_other_sites_or_bonds (which needn't be the next lowest)": [{"r²SCAN+rVV10_energy_above_this_one_eV_a_cell": 3.82, "added_atoms": "10 Br bonded to 2 Al; 9 Br bonded to 1 Al; 5 Br bonded to 2 Al, with at least one of those over 0.6 Å above it. Broken bonds of the surface's own: 64. New ones: 2."}, {"r²SCAN+rVV10_energy_above_this_one_eV_a_cell": 13.86, "added_atoms": "8 Br bonded to 1 Al; 8 Br bonded to 2 Al; 8 Br bonded to 3 Al. Broken bonds of the surface's own: 88. New ones: 8."}]}, "structure": {"about": "Relaxed in r²SCAN+rVV10, in Cartesian Å, and without its 48 deepest atoms.", "cell": [[11.281, 0.0, 0.0], [0.0, 11.281, 0.0], [0.0, 0.0, 27.0]], "added": ["Br 1.58 2.01 18.83", "Br 8.99 2.45 18.72", "Br 5.20 2.24 18.62", "Br 10.69 9.72 18.06", "Br 7.73 6.06 17.69", "Br 3.56 10.40 17.20", "Br 7.30 10.93 16.81", "Br 4.05 6.76 16.69", "Br 7.01 3.03 15.40", "Br 3.19 2.41 15.36", "Br 10.55 1.21 15.31", "Br 10.27 4.96 15.04", "Br 1.19 8.07 14.88", "Br 9.24 9.06 14.58", "Br 6.87 6.27 13.96", "Br 4.56 8.94 13.45", "Br 3.39 5.31 13.24", "Br 0.20 10.75 12.04", "Br 7.67 11.02 11.83", "Br 4.09 1.30 11.82", "Br 0.39 3.92 11.75", "Br 9.56 7.28 11.74", "Br 8.24 3.54 11.72", "Br 1.59 7.72 11.41"], "others": ["Al 7.22 1.94 17.48", "Al 3.14 1.34 17.36", "Al 9.71 10.67 16.30", "Al 8.10 5.29 15.62", "Al 3.46 7.17 14.58", "Al 11.09 8.56 12.94", "Al 4.72 8.32 10.91", "Al 4.34 5.78 10.38", "Al 4.25 3.12 10.21", "Al 4.08 10.70 10.13", "Al 6.88 9.86 10.00", "Al 6.71 4.34 9.99", "Al 1.46 9.83 9.95", "Al 6.90 7.08 9.93", "Al 9.92 4.09 9.92", "Al 1.80 4.25 9.83", "Al 8.48 5.66 8.14", "Al 8.48 8.45 8.09", "Al 0.03 5.67 8.09", "Al 11.24 11.28 8.05", "Al 8.44 11.26 8.04", "Al 0.02 8.46 8.03", "Al 0.05 2.76 8.01", "Al 8.47 2.77 8.00", "Al 5.61 11.28 7.99", "Al 5.68 2.79 7.97", "Al 2.86 8.48 7.97", "Al 2.86 5.74 7.95", "Al 2.77 0.04 7.94", "Al 5.58 8.44 7.92", "Al 2.87 2.76 7.92", "Al 5.60 5.68 7.87"]}, "notes_on_the_results": {"doubts": ["In r²SCAN+rVV10 the program warned of: density in vacuum.", "In RPBE the program warned of: density in vacuum.", "In rev-vdW-DF2 the program warned of: density in vacuum."]}, "run_times": ["r²SCAN+rVV10 relaxation of the starting surface in our DFT code, with other functionals' single points (80 atoms): 483 s on 16 vCPUs (AMD EPYC).", "r²SCAN+rVV10 relaxations of a gas in our DFT code, with other functionals' single points, 7 runs (1 to 4 atoms): 29 to 1,029 s each on 8 vCPUs (AMD EPYC, AMD EPYC 9755).", "relaxations with the treatment undone, on the learned potential PET-MAD-S (1.6): 36 s on 32 vCPUs (AMD EPYC 9755).", "r²SCAN+rVV10 relaxations of the surfaces that products leave behind, in our DFT code, with other functionals' single points, 2 runs (79 to 102 atoms): 446 to 1,689 s each on 32 vCPUs (AMD EPYC 9755, Intel Xeon).", "basin hopping on the learned potentials PET-MAD-XS and PET-MAD-S (1.6), 3 runs (104 atoms): 2,037 to 4,517 s each on 16 vCPUs (AMD EPYC, Intel Xeon).", "random changes to structures, with no calculation, 3 runs: 6 to 7 s each on 4 vCPUs (AMD EPYC).", "relaxations with a learned potential, and not DFT, 5 runs (104 atoms): 2 to 27 s each on one shared H100.", "r²SCAN+rVV10 relaxations of a coverage's candidates in our DFT code, with other functionals' single points, 2 runs (104 atoms): 785 to 1,819 s each on 32 vCPUs (AMD EPYC, AMD EPYC 9755)."]}